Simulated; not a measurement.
{"formula": "Sc6Ni2Ge", "space_group": "Immm", "property": "orbital make-up of the electronic states", "method": {"name": "r²SCAN, with Löwdin's projections of the states", "program": "our DFT code", "known_error": "In our tests on 61 crystals, our DFT code and VASP agreed within 0.05 eV on a centre and 1 point on a share nine times in ten, but another choice of orbitals often changes a share by 10 to 60% of itself, and typically moves a centre by 0.1 eV, or by 0.3 for an early metal's d and 0.7 for a metal's p."}, "notes": ["Our DFT code projects the states on free atoms' orbitals, made orthogonal by Löwdin's method, and our own script averages over energy, so counts and shares are approximate.", "A shell's centre is the mean energy of the middle 80% of its filled states, over all its element's atoms, and its marks are the means around their 10% and 90% points. Its count includes its share of the bonds, so a formally empty shell has one too.", "Energies are from the Fermi level, and states are counted down to −12 eV, or −17 for Sc 3d, Ge 4s and Ge 4p. A shell may have gaps between its marks, so its centre is a mean and needn't be a level. Weight in a distant band can pull a mark far out, and the centre too.", "Densities of states are of both spins, and are converged to about 5%, except beside narrow peaks and in dips. Those at the Fermi level are averaged over about 0.1 eV, so beside a steep edge they take in its tail.", "The rest of the states lies in shells that aren't named, such as most elements' outer s, or in no orbital, as between the atoms. Most metals' empty p shells aren't projected on, so their neighbours' counts and shares take in part of that weight.", "The d shell of Sc is wide enough to take in part of the neighbours' states, so its weight in the filled states and at the Fermi level can be too high."], "values": {"filled_shells": {"Sc 3d": {"electrons_per_atom": 1.9, "centre_eV": -1.58, "lower_mark_eV": -3.5, "upper_mark_eV": -0.2}, "Ni 3d": {"electrons_per_atom": 8.8, "centre_eV": -2.43, "lower_mark_eV": -3.1, "upper_mark_eV": -1.6}, "Ge 4s": {"electrons_per_atom": 1.5, "centre_eV": -8.93, "lower_mark_eV": -9.3, "upper_mark_eV": -6.2}, "Ge 4p": {"electrons_per_atom": 3.5, "centre_eV": -2.77, "lower_mark_eV": -4.2, "upper_mark_eV": -1.3}}, "states_at_the_fermi_level_per_eV_per_atom": 0.62, "mean_states_per_eV_per_atom_in_ranges_from_the_fermi_level": {"−1.5 to 0 eV": 0.74, "−0.3 to 0 eV": 0.77, "0 to 0.3 eV": 0.85, "0 to 1.5 eV": 1.27}, "shares_at_the_fermi_level_percent": {"Sc 3d": 72, "Ni 3d": 8, "Ge 4p": 2, "the rest": 17}, "states_at_the_fermi_level_per_eV_per_atom_of_its_element": {"Sc 3d": 0.67, "Ni 3d": 0.23, "Ge 4s": 0.018, "Ge 4p": 0.11}}, "structure": {"cell": {"a": 8.667, "b": 8.781, "c": 9.244}, "sites": [["Sc", "8l", 0, 0.2975, 0.2309], ["Sc", "8m", 0.1997, 0, 0.1725], ["Sc", "8n", 0.2896, 0.3181, 0], ["Ni", "4g", 0, 0.1483, 0], ["Ni", "4i", 0, 0, 0.3689], ["Ge", "2b", 0, 0.5, 0.5], ["Ge", "2d", 0.5, 0, 0.5]], "relaxed_in": "r²SCAN", "starting_structure": "a calculated one from the Alexandria database"}, "ground_state": {"method": "r²SCAN", "program": "our DFT code", "energy_above_hull_meV_per_atom": 41, "magnetic_order": "none"}, "notes_on_the_results": {"notes": ["Within 1.5 eV of the Fermi level the density of states, per eV and atom and averaged over about 0.1 eV, is highest (1.75) at +0.90 eV. Within 1.5 eV of the Fermi level it is lowest (0.56) at −0.85 eV."]}, "run_times": {"this_property": ["Our DFT code, r²SCAN single point with density of states (18 atoms, 6×6×6 k-mesh, 11×11×11 k-mesh for the density of states): 77 s on 16 vCPUs (AMD EPYC)."]}}